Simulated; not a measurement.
{"formula": "NdBr3", "space_group": "Cmcm", "property": "band gap under pressure", "method": {"name": "r²SCAN+rVV10, from cells of slightly less and more volume with the shape and atoms relaxed, at 0 K", "program": "our DFT code", "known_error": "In our tests of r²SCAN on nine mostly stiff crystals without moments, the gap's dE/d ln V was on average 1.0 eV from the measured one and its dE/dP 7 meV per GPa, though a soft crystal's error per GPa can be many times that; none of those tests used our PAW files with 4f in the core."}, "notes": ["Its molecules, chains or layers are only weakly bound to one another, so the modulus, and any slope per GPa, is rough.", "With 4f held in the core, the band edges are those of the other electrons, and the real crystal may have a 4f level between them.", "The remaining notes are on the crystal's structure and ground state.", "Nd is calculated as trivalent, with its 4f electrons held in the core, so their moment and levels are left out. Its PAW file is pslibrary's, regenerated with an added f projector that was set by agreement with VASP.", "The gap in r²SCAN+rVV10 is usually too narrow, but the 4f levels that are left out, above all Pr's and Tb's, can really lie inside a wide gap, and make the real one narrower still."], "values": {"gap_slope_with_pressure_meV_per_GPa": -138, "gap_slope_with_log_volume_eV": 3.01, "least_direct_gap_slope_with_log_volume_eV": 1.65, "hydrostatic_bulk_modulus_GPa": 21.9}, "structure": {"cell": {"a": 4.113, "b": 12.658, "c": 9.165}, "sites": [["Nd", "4c", 0, 0.2433, 0.25], ["Br", "4c", 0, 0.5801, 0.25], ["Br", "8f", 0, 0.1447, 0.5648]], "relaxed_in": "r²SCAN+rVV10", "starting_structure": "a calculated one from the Materials Project"}, "ground_state": {"method": "r²SCAN+rVV10", "program": "our DFT code", "energy_above_hull_meV_per_atom": 0, "band_gap_eV": 3.0, "magnetic_order_without_4f_moments": "none"}, "notes_on_the_results": {"notes": ["With 2% less and more volume (steps of 0.02 in ln V), and the shape and atoms relaxed, the pressure changes by +0.48 and −0.39 GPa, which is a bulk modulus of 21.9 GPa. Each 1% of volume changes a by 0.07%, b by 0.76% and c by 0.18%.", "The r²SCAN+rVV10 gap changes by −60 meV when squeezed and by +60 meV when stretched, so dE/d ln V is 3.01 eV and dE/dP is −137.6 meV per GPa.", "The least direct gap changes by −32 meV when squeezed and by +34 meV when stretched, so its dE/d ln V is 1.65 eV and its dE/dP is −75.7 meV per GPa."]}, "run_times": {"this_property": ["Our DFT code, r²SCAN+rVV10 relaxation in a fixed cell, 6 runs (8 atoms, 162 k-points): from 7 s (1 step) to 15 s (4 steps) on 16 vCPUs (AMD EPYC), summing to 67 s.", "Our DFT code, r²SCAN+rVV10 single point with band energies, 3 runs (8 atoms, 48 k-points, bands at 29 k-points): 9 to 10 s each on 4 vCPUs (AMD EPYC), summing to 28 s.", "Together these used 20 vCPU-minutes."]}}